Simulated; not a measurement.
{"formula": "Ce2CrIrP2O2", "space_group": "P-4m2", "property": "Mössbauer parameters", "of": {"nucleus": "193Ir"}, "method": {"name": "r²SCAN", "program": "dft", "known_error": "These runs use the DFT code's usual PAW data, as the ground state did."}, "notes": ["The hyperfine field rests on the calculated magnetic order, leaves out its orbital and dipolar parts, which can be as large, and isn't given as a value. It has hardly been tested at this nucleus, and may be several times off.", "Spin–orbit coupling is left out, which can move the gradients at and beside Ce and Ir. In our tests it moved some heavy elements' by next to nothing, and Bi's in Bi₂Se₃ by over half.", "The gradients are those of the magnetic state, whose order, uneven filling of the orbitals or slight distortion can give a site a gradient or an asymmetry that the structure's symmetry forbids.", "The remaining notes are on the crystal's structure and ground state.", "r²SCAN leaves the 4f electron of trivalent Ce at the Fermi level, which can make an insulator a metal. A partly filled 4f shell has several states in r²SCAN, and a calculation can end in one that is up to 0.1 eV per atom above the lowest.", "r²SCAN can give a metal moments that are too large, or that the real one lacks, and can choose the wrong order."], "values": {"sites": {"Ir": {"isomer_shift_mm_per_s": -0.11, "quadrupole_splitting_mm_per_s": 1.61, "Vzz_1e21_V_per_m2": 10.4, "asymmetry": 0, "Vzz_axis": "along c", "contact_hyperfine_field_T": null}}}, "structure": {"cell": {"a": 3.933, "c": 8.377}, "sites": [["Ce", "2g", 0, 0.5, 0.3511], ["Cr", "1a", 0, 0, 0], ["Ir", "1b", 0.5, 0.5, 0], ["P", "2g", 0, 0.5, 0.8431], ["O", "1c", 0.5, 0.5, 0.5], ["O", "1d", 0, 0, 0.5]], "relaxed_in": "r²SCAN", "starting_structure": "a calculated one from the Open Quantum Materials Database"}, "ground_state": {"method": "r²SCAN", "program": "dft", "energy_above_hull_meV_per_atom": 0, "magnetic_order": "ferromagnetic"}, "notes_on_the_results": {"notes": ["The parameters are for atoms at rest. Velocities are for the γ ray of 73 keV. The splitting has the sign of eQVzz, for the ground level's tabulated quadrupole moment Q of +751 mb (Stone, IAEA, INDC(NDS)-0833, 2021).", "At Ir the calculation gives a contact hyperfine field of −18.8 T, counted as positive along the crystal's net spin moment.", "By Löwdin's projections in the DFT code, Ir's d orbitals hold 8.06 electrons, and dxy + dx²−y² − (dxz + dyz)/2 − dz² is −0.07, with z along the axis of Vzz. These counts move charge from anions to cations, so they compare only between sites with like neighbours, and to about 0.03 electron. A positive imbalance makes Vzz more positive, but uneven p orbitals, which aren't counted, often outweigh it.", "The isomer shift is against Ir metal, from the density at the nucleus by a straight line that is fitted to the measured shifts of 7 sites. So few sites make the known error itself unsure, and five of them are complex ions, which we calculated in salts of our own choice."]}, "run_times": {"this_property": ["r²SCAN single point with electric field gradients (8 atoms, 3,072 k-points, spin-polarised): 10 min on 4 vCPUs (Intel Xeon).", "r²SCAN single point with electric field gradients on a coarser k-mesh as a check (8 atoms, 1,440 k-points, spin-polarised): 5.5 min on 4 vCPUs (Intel Xeon).", "r²SCAN single point (8 atoms, 648 k-points, spin-polarised): 5.8 min on 4 vCPUs (Intel Xeon).", "Together these used 87 vCPU-minutes."]}}